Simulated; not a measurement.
{"formula": "Li(H2SeO3)(HSeO3)", "space_group": "Pc", "property": "an insulator's quasiparticle gap, as photoemission measures it", "method": {"name": "G₀W₀, starting from the crystal as relaxed in r²SCAN", "program": "dft", "settings": {"start": "HSE06"}, "as_run": ["G₀W₀ from HSE06, by the DFT code, on the structure that r²SCAN relaxed in the DFT code, with the screening's full dependence on frequency and without spin–orbit coupling or phonons."], "by_quantity": ["band gap, least direct gap: G₀W₀ from HSE06"], "in_general": "One step of many-body perturbation theory corrects a starting functional's band edges for screened exchange and correlation. Excitons, phonons and spin–orbit coupling, which usually lower absorption edges, are left out. Started from r²SCAN it averaged 0.1 eV above 24 simple solids' measured gaps, and started from HSE06 0.3, scattering by 0.2. From r²SCAN, shallow filled d levels left gaps too narrow, by 1.4 eV in CuCl and 0.5 in ZnO, probably partly because our basis is incomplete. The DFT code calculates the quasiparticle levels. Our own scripts extrapolate them in plane waves and k-points, interpolate the corrections onto the crystal's denser bands, and for heavy atoms may estimate spin–orbit coupling from its effect in r²SCAN."}, "notes": ["G₀W₀ from HSE06, by the DFT code, on the structure that r²SCAN relaxed in the DFT code, with the screening's full dependence on frequency and without spin–orbit coupling or phonons."], "values": {"band_gap_by_G₀W₀_from_HSE06_in_eV": 7.72, "least_direct_gap_by_G₀W₀_from_HSE06_in_eV": 7.78, "excess_of_the_least_direct_gap_over_the_band_gap_by_G₀W₀_from_HSE06_in_eV": 0.06}, "structure": {"cell": {"a": 5.46, "b": 7.935, "c": 7.137, "beta": 122.91}, "sites": [["Li", "2a", 0, 0.2395, 0], ["H", "2a", 0.0072, 0.392, 0.6063], ["H", "2a", 0.4996, 0.2269, 0.5605], ["H", "2a", 0.9039, 0.1485, 0.3317], ["Se", "2a", 0.33, 0.1008, 0.7752], ["Se", "2a", 0.6149, 0.3935, 0.2282], ["O", "2a", 0.0764, 0.0247, 0.5226], ["O", "2a", 0.171, 0.2724, 0.8038], ["O", "2a", 0.4164, 0.2904, 0.3009], ["O", "2a", 0.5792, 0.2045, 0.7204], ["O", "2a", 0.8094, 0.2291, 0.1973], ["O", "2a", 0.9015, 0.4801, 0.4811]], "relaxed_in": "r²SCAN", "starting_structure": "a measured one, of the deuterated compound, from the Crystallography Open Database"}, "notes_on_the_results": {"notes": ["Band gap by G₀W₀: 7.72 eV, indirect, from the zone-boundary point k = (0.5, 0, 0) to the zone-boundary point k = (0.5, 0.5, 0). The least direct gap is 7.78 eV, at the zone-boundary point k = (0.5, 0, 0). Here k is in the reciprocal axes of the conventional cell.", "In HSE06, G₀W₀'s two edge states lie 5.86 eV apart. With bare exact exchange in place of HSE06's exchange and correlation they would lie 13.6 eV apart, so screening takes back 5.9 eV. The quasiparticles' weights Z are 0.82 at the top and 0.85 at the bottom.", "Convergence: 24 k-points, with the screening and the empty bands cut off at 100 eV, give an unconverged 7.40 eV. Extrapolating the mesh, from 12 and 24 points, changes that by −0.01 eV. Extrapolating the basis, by runs with harder PAW files and cutoffs of up to 260 eV on a coarser mesh, from r²SCAN, and by a remainder that is fitted to higher cutoffs in small cells, changes it by +0.33 eV. The numerical error is about ±0.07 eV, mostly from the basis.", "Spin–orbit coupling changes r²SCAN's gap by under 0.02 eV."], "on_the_method": {"caveats": ["The numerical error is about ±0.07 eV, mostly from the basis."], "uncertainty_of_the_calculation": {"band gap": "0.07 eV"}}}, "run_times": {"this_calculation": ["G₀W₀@HSE06 quasiparticle energies with their ground state, 2 runs (24 atoms, 663 bands, 100 eV screening cutoff): 35 s (12 k-points) and 84 s (24 k-points) on 16 vCPUs (AMD EPYC).", "G₀W₀@r²SCAN quasiparticle energies with their ground state, 3 runs (24 atoms, 4 k-points): from 13 s (663 bands, 100 eV screening cutoff) to 66 s (1,323 bands, 165 eV screening cutoff) on 4 vCPUs (AMD EPYC), summing to 1.8 min.", "G₀W₀@r²SCAN quasiparticle energies with their ground state (24 atoms, 4 k-points, 2,545 bands, 260 eV screening cutoff): 2.2 min on 16 vCPUs (Intel Xeon).", "r²SCAN single point with band energies, 2 runs (24 atoms, 40 k-points): 9 s (bands at 1 k-point) and 11 s (bands at 13 k-points) on 4 vCPUs (AMD EPYC).", "r²SCAN+SOC single point with band energies (24 atoms, 40 k-points, with a search for the band edges over many further k-points): 39 s on 16 vCPUs (Intel Xeon).", "Together these used 86 vCPU-minutes."]}}